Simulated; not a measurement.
{"formula": "EuMnO3", "space_group": "Pnma", "property": "relaxed structure and ground state", "method": {"name": "RPBE", "program": "dft", "in_general": "The crystal is relaxed with density functional theory in a plane-wave PAW code, using RPBE, a GGA functional, with spin. DFT starts from a learned potential's guess (PET-MAD or PET-OMat) where that lies near the starting structure, and from the starting structure too where the guess goes far. A few collinear magnetic orders are tried wherever a moment survives, and the relaxation keeps the starting symmetry unless such an order lowers it. All this is at 0 K, for perfectly ordered crystals, without zero-point energy, spin–orbit coupling, a Hubbard U or long-range dispersion forces.", "caveats": ["The ground state's runs didn't search the filling of the open d or f shell, so a state of lower energy, perhaps with a gap, may have been missed."]}, "notes": ["Eu's 4f electrons are in the valence. Functionals often place such levels poorly, and we haven't tested RPBE on them."], "caution": "Some of these results are doubtful; see the notes after them.", "structure": {"cell": {"a": 5.532, "b": 7.769, "c": 5.475}, "sites": [["Eu", "4c", 0.0387, 0.25, 0.4934], ["Mn", "4a", 0, 0, 0], ["O", "4c", 0.4865, 0.25, 0.5673], ["O", "8d", 0.2128, 0.5353, 0.7132]], "relaxed_in": "RPBE", "starting_structure": "a measured one from the Crystallography Open Database", "before_relaxation": {"space_group": "Pnma", "cell": {"a": 5.866, "b": 7.448, "c": 5.34}, "sites": [["Eu", "4c", 0.0759, 0.25, 0.4841], ["Mn", "4a", 0, 0, 0], ["O", "4c", 0.47, 0.25, 0.6], ["O", "8d", 0.1746, 0.5487, 0.7065]]}}, "values": {"volume_Å3_per_atom": 11.76, "density_g_per_cm3": 7.2, "formation_energy_eV_per_atom": -2.219, "band_gap_eV": 0.0, "magnetic_order": "ferrimagnetic", "net_spin_moment_μB_per_formula_unit": 2.96, "largest_atomic_spin_moment_μB": 6.28}, "measured": ["Measured at an unlisted temperature: a = 5.866 Å, b = 7.448 Å and c = 5.340 Å (Mori et al., Materials Letters 54, 238, 2002; COD 1531803). The relaxed volume is 0.9% larger. In the measured cell, the relaxed fractional coordinates put every atom within 0.25 Å of its measured place. One Eu atom's 8 nearest O in the measured crystal lie at a mean of 2.46 Å, and in the relaxed one the same atoms lie at a mean of 2.57 Å. Either the calculation or the measurement may be at fault, since published coordinates are often much less sure than the cell."], "notes_on_the_results": {"notes": ["Relaxed EuMnO₃: space group Pnma, 20 atoms in the primitive cell, 11.76 Å³ per atom, 7.20 g/cm³", "Neighbours: Eu has 10 O (8 at 2.42 to 2.70 and 2 at 3.08 Å) [2 more O at 3.28 Å]. Mn has 6 O (4 at 1.98 and 2 at 1.99 Å) [MnO₆ octahedron]. O1 has 2 Mn at 1.98 Å (158° apart) and 4 Eu (1 at 2.42, 1 at 2.51 and 2 at 3.08 Å). O2 has 2 Mn at 1.98 and 1.99 Å (157° apart) and 3 Eu (1 at 2.45, 1 at 2.65 and 1 at 2.70 Å). The shortest Eu–Mn distance is 3.21 Å, Eu–Eu 3.84 Å and Mn–Mn 3.88 Å.", "DFT ends in this structure both from the starting structure and from a learned potential's guess.", "Formation energy: −2.219 eV per atom, from hcp Eu (space group P6_3/mmc, ferromagnetic in RPBE; RPBE puts this form 24 meV per atom lower than bcc Eu), α-Mn (space group I-43m, taken as ferrimagnetic, unlike the real metal) and O₂ molecules.", "A moment of about 6 μB marks Eu as trivalent, or nearly so. The real trivalent ion has no moment in its ground state, since its orbital moment, which is left out here, cancels its spin. Functionals also tend to put its one empty majority-spin 4f level too low, which can make a gap far too narrow.", "Magnetism: ferrimagnetic, with a net moment of 2.96 μB per formula unit (μ₀M = 0.586 T). Spins are opposed in all of the Eu–Mn pairs at 3.21 Å and in all at 3.33 Å. The pairs of Mn spins that O bridges at over 140° are Mn–O–Mn at 3.89 Å (157 to 158°). The moments within atomic spheres, whose radii are about 0.4 of each atom's shortest bond and so grow with it, are Eu 6.28, Mn −2.90, O1 −0.07, O2 −0.07 μB.", "This is the lowest state found from 42 collinear starts. On the structure relaxed from parallel spins, rougher runs with fewer k-points give the states these energies in meV per Eu or Mn atom, by the share of pairs that are opposed: this order (none of Mn–Mn at 3.90 Å, none of Eu–Eu at 3.85 Å, none at 3.92 Å and all of Eu–Mn at 3.22 Å), −11.3; none of Mn–Mn at 3.90 Å, half of Eu–Eu at 3.85 Å, half at 3.92 Å and 3/4 of Eu–Mn at 3.22 Å, −3.9; none of Mn–Mn at 3.90 Å, all of Eu–Eu at 3.85 Å, all at 3.92 Å and half of Eu–Mn at 3.22 Å, −0.8; parallel, 0; all of Mn–Mn at 3.90 Å, none of Eu–Eu at 3.85 Å, none at 3.92 Å and half of Eu–Mn at 3.22 Å, +72. With each relaxed and with the full k-points, this state lies 10.9 meV per Eu or Mn atom below parallel spins. The list leaves out further states, from +1.1 up.", "Band gap (RPBE): none, so it is a metal. The density of states at the Fermi level, averaged over about 0.1 eV, is 1.45 per eV per atom. Its spin polarisation is 76%, in favour of the majority spin. It isn't a half-metal: the majority spin has a gap of 0.38 eV, but the Fermi level lies 0.08 eV below it."], "on_the_method": {"caveats": ["A moment of about 6 μB marks Eu as trivalent, or nearly so. The real trivalent ion has no moment in its ground state, since its orbital moment, which is left out here, cancels its spin. Functionals also tend to put its one empty majority-spin 4f level too low, which can make a gap far too narrow."]}}, "run_times": {"this_calculation": ["RPBE single point, 27 runs (20 atoms, spin-polarised): from 17 s to 2.1 min (both of those: 72 k-points, light settings) on 4 vCPUs, summing to 22 min.", "RPBE single point, 19 runs (spin-polarised): from 8 s (40 atoms, 36 k-points, light settings) to 55 s (20 atoms, 72 k-points, light settings) on 16 vCPUs, summing to 6.4 min.", "RPBE relaxation, 4 runs (20 atoms, spin-polarised): from 10 s (150 k-points, 5 steps) to 33 s (200 k-points, 8 steps) on 16 vCPUs (AMD EPYC), summing to 81 s.", "RPBE single point with band energies, 2 runs (20 atoms, 392 k-points, spin-polarised): 39 s (bands at 26 k-points) and 52 s (bands at 180 k-points) on 16 vCPUs (AMD EPYC).", "Together these used 4.0 vCPU-hours."]}}